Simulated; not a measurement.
{"formula": "BaAlV2O8", "space_group": "P-3m1", "property": "magnetocrystalline anisotropy and orbital moments", "method": {"name": "r²SCAN with spin–orbit coupling, by second variation with a local stand-in for r²SCAN's exchange–correlation kernel in the spins' response", "program": "dft", "known_error": "On 20 ferromagnetic metals in our tests, given their measured structures and orders, it had the measured easy direction for 15 and the anisotropy constant within a factor of two for 10, but another order can reverse its sign."}, "notes": ["These values belong to the calculated collinear order, which may well not be the real one, and another order would have others.", "The finest k-mesh has 2,304 points, with 106 empty bands and a smearing of 0.1 eV.", "An element's sites are numbered as they come in the structure.", "The remaining notes are on the crystal's structure and ground state.", "r²SCAN can give a metal moments that are too large, or that the real one lacks, and can choose the wrong order."], "caution": "The crystal's structure or ground state is in some doubt; see the notes after the results.", "values": {"anisotropy_constant_MJ_per_m3": null}, "structure": {"cell": {"a": 5.41, "c": 7.103}, "sites": [["Ba", "1a", 0, 0, 0], ["Al", "1b", 0, 0, 0.5], ["V", "2d", "1/3", "2/3", 0.2674], ["O", "2d", "1/3", "2/3", 0.0333], ["O", "6i", 0.1588, 0.8412, 0.3407]], "relaxed_in": "r²SCAN", "starting_structure": "a calculated one from the Alexandria database"}, "ground_state": {"method": "r²SCAN", "program": "dft", "energy_above_hull_meV_per_atom": 92, "magnetic_order": "ferromagnetic", "kind_of_order_is_decided_in_this_method": false}, "notes_on_the_results": {"notes": ["None of the figures below is given as a value, since it is an oxide or a halide that comes out as a metal, which is often false and then spoils the anisotropy.", "Spin–orbit coupling is added to the collinear state by second variation. In r²SCAN the spin moments within atomic spheres are V −0.06, O1 0.08, O2 0.14 μB. The net spin moment gives μ₀M = 0.06 T.", "The easy axis comes out as c. Spins at right angles to it, along a, cost 0.0010 meV per magnetic atom more, so K = 0.0068 MJ/m³, to within about 0.0027 from the k-points and their smearing.", "Orbital moments within atomic spheres are all under 0.002 μB.", "The remaining notes are on the crystal's structure and ground state.", "The magnetic order is undecided, since a rougher run with opposed spins, which are slight within the atomic spheres, ended near or below parallel spins and wasn't followed up.", "The ground state's Fermi level lies about 0.5 eV below a gap of about 3.4 eV, with 1 hole between them for every 12 atoms. The crystal's carriers and moments are those of holes in its anions' p bands. A functional without exact exchange spreads such holes too far, and so can a hybrid on the same symmetric structure. A real crystal would probably trap them, on single anions or in bonds between two, and not be a magnetic metal."]}, "run_times": {"this_property": ["r²SCAN single point with force-theorem magnetic anisotropy, 2 runs (12 atoms, 288 k-points, spin-polarised): 27 s and 63 s (2,304-point k-mesh for the non-self-consistent bands) on 16 vCPUs (AMD EPYC).", "pymatgen, Ewald sums of magnetic dipoles: 2 s on 4 vCPUs (AMD EPYC).", "Together these used 24 vCPU-minutes."]}}